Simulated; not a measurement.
{"formula": "YPdAgAu", "space_group": "F-43m", "property": "relaxed structure and formation energy", "method": {"name": "r²SCAN", "program": "dft", "known_error": "On alloys and other crystals with few anions or none in our tests, it missed measured formation enthalpies by 0.05 eV per atom and volumes by 1.5% on average. Its competing phases and elements may have used any of our builds. Put on one zero, their energies agreed within 0.13 meV per atom in nine of ten, but about one magnetic run in fifty ended in another state."}, "notes": ["A learned potential took the relaxation's first steps, and DFT finished it. No distortion of lower symmetry was looked for, except any that an order of spins or orbitals brings, so the crystal may be unstable against one.", "The values with spin–orbit coupling rest on a further run, with no atom moved. All the others leave it out.", "The hull is built from a list of measured and predicted phases of these elements, in the same method. Most of those were relaxed by a learned potential and then loosely by DFT, which in a few left the potential's cell as it was.", "In our tests the cohesive energies of 22 transition metals missed by 0.4 eV per atom on average, and a compound carries its elements' errors in proportion.", "The states at the Fermi level are averaged over about 0.1 eV.", "The formation energy is relative to hcp Y (ferromagnetic in r²SCAN, unlike the real metal; the moments lower that metal by about 40 meV per Y atom), fcc Pd (ferromagnetic in r²SCAN, unlike the real metal; the moments lower that metal by about 10 meV per Pd atom), fcc Ag and fcc Au.", "Our list of phases has no other structure of this formula, so none was compared."], "structure": {"cell": {"a": 6.766}, "sites": [["Y", "4a", 0, 0, 0], ["Pd", "4c", 0.25, 0.25, 0.25], ["Ag", "4b", 0.5, 0.5, 0.5], ["Au", "4d", 0.75, 0.75, 0.75]], "relaxed_in": "r²SCAN", "before_relaxation": {"source": "a calculated one from the Alexandria database", "space_group": "F-43m", "cell": {"a": 6.824}, "sites": [["Y", "4a", 0, 0, 0], ["Pd", "4c", 0.25, 0.25, 0.25], ["Ag", "4b", 0.5, 0.5, 0.5], ["Au", "4d", 0.75, 0.75, 0.75]]}}, "values": {"formation_energy_eV_per_atom": -0.619, "energy_above_hull_meV_per_atom": 84, "cohesive_energy_eV_per_atom": 4.25, "band_gap_eV": 0.0, "states_at_fermi_level_per_eV_per_atom": 0.37, "unenhanced_sommerfeld_coefficient_mJ_per_K2_per_mol_of_atoms": 0.87, "density_g_per_cm3": 10.73, "volume_Å3_per_atom": 19.36, "magnetic_order": "none", "formation_energy_with_spin_orbit_eV_per_atom": -0.619, "band_gap_with_spin_orbit_eV": 0.0, "states_at_fermi_level_with_spin_orbit_per_eV_per_atom": 0.38, "dimensions_of_bonding": 3, "is_polar": false, "nearest_neighbours_Å": {"Pd–Ag": 2.93, "Y–Au": 2.93, "Y–Pd": 2.93}, "neighbours": {"Y": "4 Au at 2.93 Å, 4 Pd at 2.93 Å and 6 Ag at 3.38 Å", "Pd": "4 Y at 2.93 Å, 4 Ag at 2.93 Å and 6 Au at 3.38 Å", "Ag": "4 Pd at 2.93 Å, 4 Au at 2.93 Å and 6 Y at 3.38 Å", "Au": "4 Y at 2.93 Å, 4 Ag at 2.93 Å and 6 Pd at 3.38 Å"}, "lowest_mixture_of_other_formulas": [{"formula": "Y2Pd5Ag", "space_group": "Pbam", "share_of_atoms": 0.4, "formation_energy_eV_per_atom": -0.826, "structure_is_by_analogy": true}, {"formula": "YAu2", "space_group": "I4/mmm", "share_of_atoms": 0.375, "formation_energy_eV_per_atom": -0.919, "structure_is_from": "the Materials Project"}, {"formula": "Y14Ag51", "space_group": "P-6", "share_of_atoms": 0.116, "formation_energy_eV_per_atom": -0.239, "structure_is_from": "the Materials Project"}, {"formula": "Ag", "share_of_atoms": 0.109}], "energy_above_that_mixture_meV_per_atom": 84}, "notes_on_the_results": {"notes": ["No lower state came from starting with parallel or opposed spins."]}, "run_times": {"relaxation_and_ground_state": ["The learned potential PET-MAD, first guess at the structure, which DFT may not use (4 atoms): 16 s on 4 vCPUs (AMD EPYC).", "r²SCAN single point, 8 runs: from 4 s (4 atoms, 5×5×5 k-mesh, spin-polarised) to 14 s (8 atoms, 216 k-points, spin-polarised, light settings) on 4 vCPUs (AMD EPYC), summing to 57 s.", "r²SCAN relaxation, 2 runs (4 atoms, 4 steps): 6 s (8×8×8 k-mesh) and 16 s (14×14×14 k-mesh) on 4 vCPUs (AMD EPYC).", "r²SCAN single point with band energies (4 atoms, 8×8×8 k-mesh, bands at 108 k-points): 7 s on 4 vCPUs (AMD EPYC).", "r²SCAN single point with density of states (4 atoms, 12×12×12 k-mesh): 10 s on 4 vCPUs (AMD EPYC).", "r²SCAN+SOC single point with density of states (4 atoms, 12×12×12 k-mesh): 12 s on 16 vCPUs (AMD EPYC).", "Together these used 11 vCPU-minutes."]}}